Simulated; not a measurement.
{"formula": "Ba2In4GaSn3", "space_group": "P-4m2", "property": "optical response and colour of a metal", "method": {"name": "r²SCAN", "program": "dft", "known_error": "In our tests on 21 metals, its reflectance near 633 nm missed the measured one by 4 percentage points in the median, but by 19 to 28 in copper, TiN and AuAl₂, and in an earlier test by 38 in VN."}, "notes": ["The spectrum is that of independent particles, without local fields or spin–orbit coupling. The free electrons' damping isn't calculated, but taken as 0.1 eV. The transitions between bands are smeared by 0.1 eV, and their lifetimes, which would smooth peaks and dips, are left out.", "A reflectance is a flat surface's at normal incidence, and the colour is that of its mirror reflection in daylight. They and ε are means over polarisations. The film is free-standing and has that mean ε, and the sunlight is AM1.5G. The sphere is far smaller than the wavelength, and a value for a range is a mean over photon energy. The dip is the lowest clear local minimum from 390 to 750 nm, and its place is only rough.", "The lowest plasmon is taken as the first energy at which ε₁ rises through zero with an ε₂ under 2, or under 5 if that zero is sharp. The strongest peak of energy loss can lie far higher. Over 8 eV ε₁ often grazes zero, so the plasmon can be many eV wide, and another zero could have counted. Its energy hasn't been tested against measurement.", "The remaining notes are on the crystal's structure and ground state.", "r²SCAN puts grey tin, the reference for Sn, about 0.1 eV per atom too far below white tin, the metal (against the real difference in Mehl et al., arXiv:2010.07168). So a metal's formation energy can be about 0.1 eV too high for each Sn atom, as our fit to measured intermetallics also finds, with a wide scatter. That changes its energy above the hull only where elemental Sn is a competing phase."], "values": {"unscreened_plasma_energy_of_free_electrons_eV": 4.63, "least_unscreened_plasma_energy_over_polarisations_eV": 1.22, "polarisation_of_plasmon_and_onset": "across c", "lowest_plasmon_eV": 10.82, "interband_onset_eV": null, "reflectance_percent": {"450 nm": 62, "550 nm": 61, "633 nm": 58, "650 nm": 58}, "permittivity_at_633_nm": {"ε1": 2.5, "ε2": 28}, "dip_in_reflectance": {"wavelength_nm": 750, "reflectance_percent": 56}, "interband_ε2": {"0.5 eV": 44, "0.75 eV": 33, "1 eV": 21, "1.25 eV": 20, "1.5 eV": 21, "2 eV": 28, "3 eV": 15, "5 eV": 4.5}, "colour_CIELAB": {"L*": 82, "a*": -1, "b*": -1, "C*": 1}, "sunlight_absorbed_by_an_opaque_piece_percent": 38, "daylight_through_a_10_nm_film_percent": 17, "width_of_hyperbolic_range_eV": 0.26, "absorption_of_a_small_sphere_in_water_um2_per_um3": {"400 to 700 nm": 12, "700 to 1350 nm": 4.8}, "mean_interband_ε2_from_800_to_2500_nm": 26}, "structure": {"cell": {"a": 5.24, "c": 11.133}, "sites": [["Ba", "2g", 0, 0.5, 0.2616], ["In", "1a", 0, 0, 0], ["In", "1b", 0.5, 0.5, 0], ["In", "2g", 0, 0.5, 0.6151], ["Ga", "1c", 0.5, 0.5, 0.5], ["Sn", "1d", 0, 0, 0.5], ["Sn", "2g", 0, 0.5, 0.8721]], "relaxed_in": "r²SCAN", "starting_structure": "a calculated one from the Alexandria database"}, "ground_state": {"method": "r²SCAN", "program": "dft", "energy_above_hull_meV_per_atom": 36, "magnetic_order": "none"}, "notes_on_the_results": {"notes": ["The free electrons' plasma energy is 4.63 eV (5.6 across c and 1.2 along c). The plasmon is given for light polarised across c, where the crystal conducts best. With the transitions between bands, the lowest plasmon lies at 10.82 eV, where that polarisation's ε₁ rises through zero and ε₂, with the free electrons' part, is 0.31.", "Up to 8 eV, the mean ε₂ of the transitions between bands has a local peak of 28 at 2.0 eV. For light polarised across c, the ε₂ of the transitions between bands is already over 1 at 0.3 eV, the lowest energy that is looked at, so no onset is given. A clear window, in which it stays under 1 just above the plasmon, is looked for only where the plasmon lies under 5 eV.", "At 633 nm, by axis, ε is −1.7 + 24i across c and 11 + 36i along c.", "The absorption of a small sphere of it in water has no strong, clear peak between 0.5 and 5 eV, but rises to 106 μm² per μm³ by 5 eV. The sphere's plasmon needs ε₁ near −3.5 and a small ε₂.", "From 0.51 eV to 0.77 eV the crystal is hyperbolic: ε₁ is negative for one polarisation and positive for another, and in both larger in size than ε₂. The loss matters least at 0.58 eV, where ε is −82 + 65i across c and 24 + 19i along c. Its lower end is set by the positive ε₁, and just beyond it ε is 21 + 21i along c. Its upper end is set by the positive ε₁, and just beyond it ε is 24 + 24i along c."]}, "run_times": {"this_property": ["r²SCAN single point with independent-particle optics (10 atoms, 196 k-points, 98-point k-mesh for the optics, 159 bands, k·p interpolation between the k-points): 2.2 min on 4 vCPUs (AMD EPYC)."]}}